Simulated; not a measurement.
{"conductor": "Cu (fcc)", "grain_boundary": "asymmetric 52.2° boundary (3 -4 0)/(2 -11 10) (Σ75)", "guest": "S", "series": ["One S atom in each repeat of the asymmetric 52.2° boundary (3 -4 0)/(2 -11 10) (Σ75) of Cu (fcc)"], "method_of_the_energies": "Plane-wave PAW DFT in our DFT code, at 0 K, without vibrations or spin–orbit coupling. The periodic cell has 251 atoms, and two boundaries about 15 Å apart, which an inversion makes alike. r²SCAN relaxed its atoms (to 0.015 eV/Å, on a coarser mesh, and without the program's test for saddles) and its third vector. The energies are single points on a mesh of 20 k-points in the whole zone, in a single layer along the normal, with a Gaussian smearing of 0.15 eV extrapolated to none, and with the search for lower electronic states on. Those in PBEsol and RPBE are on r²SCAN's structures, scaled evenly to each method's own bulk volume. The plane waves fade out smoothly around 540 eV in r²SCAN, 510 eV in PBEsol and 510 eV in RPBE. The segregation energy is the cost of moving the guest to the boundary from the perfect crystal, so a negative one favours the boundary. In the perfect crystal the guest has the lowest of 3 forms that r²SCAN relaxed, in holes that a learned potential proposed or in an atom's place. That cell is fixed, and has 144 sites and 78 k-points. Any of the host's atoms that are gained or lost count at the bulk's energy. The clean boundary has the same cutoffs and k-points.", "method_of_the_resistance": "Landauer transmission at zero bias between two semi-infinite perfect crystals, from plane-wave PAW DFT in our DFT code, in r²SCAN, PBEsol and LAK (the meta-GGA of Lebeda, Aschebrock and Kümmel), all on one structure. The junction's potential comes from a slab of 379 atoms, with about 15 Å or more of each crystal, k-points that span 38 Å or more, a Gaussian smearing of 0.1 eV and no search for lower electronic states. Each crystal's potential comes from a bulk run of its own. The plane waves fade out smoothly around 540 eV in r²SCAN, 510 eV in PBEsol and 570 eV in LAK. The conductance per area, G, is averaged over the electrons' energies at 300 K, with the atoms at rest, and is summed over 62 inequivalent k-points in r²SCAN, on a fixed mesh of 12×10. With G₁ and G₂ the perfect crystals' ballistic conductances, the specific resistance is 1/G − (1/G₁ + 1/G₂)/2, a formula that takes the arriving electrons' directions to be randomised. 1 fΩ m² is 10⁻¹⁵ Ω m². The junction is one boundary of the periodic cell, cut midway to the next on each side, and not relaxed again. The program's second, refined self-consistent run was left out.", "structure_found_by": "The clean boundary is the lowest that r²SCAN relaxed after a search on learned potentials. The learned potential PET-MAD relaxed one S atom in each of 176 of the boundary's holes, which gave 62 unlike sites that lie within 4 Å of its plane and beside a disturbed atom. This series takes that potential's three lowest, and others spread evenly over its ranks. This one was number 57 from the lowest, and r²SCAN relaxed it, with no annealing. The guests repeat with the cell.", "tests": "For three lone O and C atoms at such boundaries in Ru and Cu, finer meshes at the boundary changed the segregation energy by at most 0.025 eV (2.5%). A finer sum over k-points, with 15 Å of each crystal in place of 11, changed the added resistance by at most 3% of itself. Thicker grains weren't tested with a guest. Without one, grains about 1.7 times as thick changed the resistance by 7% in MoSi2, by 4% in Cu and by under 2% in seven other conductors. On 15 ordered grain boundaries in 11 conductors, 25 Å of each crystal in the slab changed the resistance by at most 0.5%. As a second code, SIESTA with TBtrans repeated 21 of our smaller general boundaries and faults in PBEsol, on the same structures and by the same formula. Of those, 9 had guests, and all were drawn at random. Our DFT code's whole resistance differed from SIESTA's by a median 0.9%, and by at most 19%.", "lab_check": "We found no usable measurement of what a known amount of an impurity adds to a boundary's resistance. On elemental metals' clean boundaries this method missed its lab check, as in earlier studies, since real polycrystals resisted up to several times as much. These energies haven't been compared with measurements.", "geometry": {"chosen": "At random, from the boundaries with unlike planes on the two sides that fit a small periodic cell, are turned by over 15° and lie over 10° from a symmetric one, leaving out those near Σ3 to Σ11. It stands for a general boundary, but isn't a draw from a real film's.", "lower grain": {"plane": "(3 -4 0)", "along_x": "[4 3 1]"}, "upper grain": {"plane": "(2 -11 10)", "along_x": "[5 0 -1]"}, "disorientation_deg": 52.2, "that_smallest_equivalent_rotation's_axis_from_the_boundary's_normal_deg": 90, "sigma": 75, "largest_strain_of_either_grain_in_the_plane_percent": 0.0, "r²SCAN_lattice_constants_A": [3.576, 3.576, 3.576]}, "doubts": ["Some of these results are doubtful; see the notes after them."], "guests_per_nm2": 1.04, "segregation_energy_eV": {"r²SCAN": -0.94, "PBEsol": -0.81, "RPBE": -0.76}, "resistance": {"r²SCAN": {"specific_resistance_fOhm_m2": 0.296, "conductance_per_fOhm_m2": 0.868, "perfect_crystal's_ballistic_conductance_per_fOhm_m2": 1.17, "percent_of_channels_reflected": 25.7, "percent_that_must_reflect_for_want_of_a_channel_at_the_same_wavevector_of_this_cell": 3.0, "change_in_the_resistance_on_every_other_k_point_percent": 0.3}, "PBEsol": {"specific_resistance_fOhm_m2": 0.291, "conductance_per_fOhm_m2": 0.872, "perfect_crystal's_ballistic_conductance_per_fOhm_m2": 1.17, "percent_of_channels_reflected": 25.4, "percent_that_must_reflect_for_want_of_a_channel_at_the_same_wavevector_of_this_cell": 3.0, "change_in_the_resistance_on_every_other_k_point_percent": 0.3}, "LAK": {"specific_resistance_fOhm_m2": 0.304, "conductance_per_fOhm_m2": 0.8612, "perfect_crystal's_ballistic_conductance_per_fOhm_m2": 1.17, "percent_of_channels_reflected": 26.2, "percent_that_must_reflect_for_want_of_a_channel_at_the_same_wavevector_of_this_cell": 3.0, "change_in_the_resistance_on_every_other_k_point_percent": 0.1}}, "its_range_across_methods_as_percent_of_their_mean": 4.2, "resistivity_that_one_such_boundary_across_a_line_every_10_nm_would_add_uOhm_cm": {"r²SCAN": 2.96, "PBEsol": 2.91, "LAK": 3.04}, "the_clean_boundary": {"r²SCAN_energy_J_m2": 0.93, "specific_resistance_fOhm_m2": {"r²SCAN": 0.196, "PBEsol": 0.195, "LAK": 0.202}}, "added_resistance": {"fOhm_m2": {"r²SCAN": 0.1, "PBEsol": 0.096, "LAK": 0.102}, "as_percent_of_the_clean": {"r²SCAN": 51.1, "PBEsol": 49.3, "LAK": 50.5}, "agreement": "Every method has the resistance rise.", "fOhm_m2_on_every_other_k_point": {"r²SCAN": 0.098, "PBEsol": 0.094, "LAK": 0.101}}, "the_boundary": {"about": "In r²SCAN, against the perfect crystal with as many atoms. An atom is disturbed if its dozen or so nearest neighbours lie, as a root mean square, over 0.25 Å from their places on either side. Those counts, the distances and the holes are of the host's atoms alone. A guest's neighbours reach to 1.25 times its shortest bond to another element, allowing for the atoms' sizes.", "guests": [{"height_over_the_boundary's_plane_A": 0.0, "neighbours_A": [["Cu", 2.27], ["Cu", 2.37], ["Cu", 2.37], ["Cu", 2.39], ["Cu", 2.39], ["Cu", 2.44], ["Cu", 2.48], ["Cu", 2.55]], "Voronoi_volume_A3": 12.1, "Bader_charge_e": -0.81}], "the_guest_in_the_bulk": {"sort": "in an atom's place", "neighbours_A": [["Cu", 2.55], ["Cu", 2.56], ["Cu", 2.56], ["Cu", 2.56], ["Cu", 2.56], ["Cu", 2.56], ["Cu", 2.56], ["Cu", 2.57], ["Cu", 2.57], ["Cu", 2.57], ["Cu", 2.57], ["Cu", 2.57]], "Voronoi_volume_A3": 11.9, "Bader_charge_e": -0.75}, "farthest_that_a_host_atom_moved_A": 1.96, "with_the_guests": {"repeat's_area_A2": 95.9, "excess_volume_A3_per_A2": 0.39, "disturbed_atoms_per_nm2": 41.7, "thickness_of_their_layer_A": 7.6, "change_in_pairs_within_3.05_A_per_nm2": {"Cu–Cu": -16.7}, "shortest_distances_A": {"Cu–Cu": {"here": 2.29, "in_the_bulk": 2.53}}, "roomiest_hole's_distance_to_its_atoms_A": {"here": 2.33, "in_the_bulk": 1.79}}, "clean": {"repeat's_area_A2": 95.9, "excess_volume_A3_per_A2": 0.21, "disturbed_atoms_per_nm2": 38.6, "thickness_of_their_layer_A": 5.9, "change_in_pairs_within_3.05_A_per_nm2": {"Cu–Cu": -10.4}, "shortest_distances_A": {"Cu–Cu": {"here": 2.29, "in_the_bulk": 2.53}}, "roomiest_hole's_distance_to_its_atoms_A": {"here": 2.0, "in_the_bulk": 1.79}}}, "structure": {"repeat_in_the_plane_A": [[9.1162, 0.0, 0.0], [2.1037, 10.5187, 0.0]], "lower_crystal": {"fills_the_heights_below_A": -0.179, "vectors_A": [[0.7012, 3.5062, 0.0], [-8.415, 3.5062, 0.0], [-2.4544, 0.4909, 0.3576]], "atoms_A": [["Cu", 0.0, 0.0, 0.0]]}, "atoms_between_A": [["Cu", 0.699, 3.513, -0.014], ["Cu", 0.0, 0.0, 0.0], ["Cu", 1.405, 7.005, 0.014], ["Cu", 6.655, 0.484, 0.343], ["Cu", 8.056, 7.504, 0.349], ["Cu", 7.36, 4.007, 0.356], ["Cu", 5.606, 7.995, 0.714], ["Cu", 4.205, 0.98, 0.721], ["Cu", 4.913, 4.486, 0.723], ["Cu", 2.457, 4.982, 1.066], ["Cu", 1.75, 1.477, 1.074], ["Cu", 3.155, 8.474, 1.091], ["Cu", 8.398, 1.964, 1.381], ["Cu", 9.113, 5.487, 1.434], ["Cu", 9.806, 8.964, 1.434], ["Cu", 6.656, 5.967, 1.792], ["Cu", 7.348, 9.457, 1.792], ["Cu", 5.96, 2.459, 1.794], ["Cu", 4.21, 6.449, 2.143], ["Cu", 3.506, 2.95, 2.163], ["Cu", 4.897, 9.948, 2.166], ["Cu", 1.043, 3.458, 2.459], ["Cu", 2.441, 10.424, 2.479], ["Cu", 1.747, 6.947, 2.52], ["Cu", 6.982, 0.397, 2.843], ["Cu", 7.713, 3.959, 2.855], ["Cu", 8.401, 7.433, 2.871], ["Cu", 4.541, 0.912, 3.215], ["Cu", 5.942, 7.913, 3.232], ["Cu", 5.264, 4.426, 3.248], ["Cu", 2.801, 4.932, 3.552], ["Cu", 2.095, 1.395, 3.575], ["Cu", 3.499, 8.385, 3.596], ["Cu", 8.729, 1.889, 3.787], ["Cu", 10.143, 8.883, 3.956], ["Cu", 9.468, 5.442, 3.963], ["Cu", 6.321, 2.403, 4.284], ["Cu", 7.671, 9.363, 4.307], ["Cu", 7.006, 5.917, 4.321], ["Cu", 4.53, 6.363, 4.666], ["Cu", 3.871, 2.904, 4.684], ["Cu", 5.236, 9.863, 4.684], ["Cu", 1.384, 3.384, 4.889], ["Cu", 2.784, 10.324, 4.95], ["Cu", 2.091, 6.89, 5.082], ["Cu", 7.298, 0.3, 5.35], ["Cu", 8.075, 3.919, 5.361], ["Cu", 8.743, 7.388, 5.431], ["Cu", 4.884, 0.854, 5.65], ["Cu", 6.227, 7.829, 5.77], ["Cu", 5.638, 4.382, 5.811], ["Cu", 3.052, 4.804, 6.032], ["Cu", 2.502, 1.323, 6.073], ["Cu", 9.064, 1.784, 6.1], ["Cu", 3.82, 8.336, 6.154], ["Cu", 10.429, 8.878, 6.482], ["Cu", 9.792, 5.4, 6.561], ["Cu", 6.684, 2.292, 6.731], ["Cu", 7.93, 9.311, 6.838], ["Cu", 7.35, 5.926, 6.859], ["Cu", 4.651, 6.225, 7.158], ["Cu", 5.532, 9.782, 7.261], ["Cu", 4.253, 2.945, 7.294], ["Cu", 1.49, 3.133, 7.301], ["Cu", 3.14, 10.406, 7.401], ["Cu", 2.323, 6.894, 7.711], ["Cu", 8.251, 3.895, 7.86], ["Cu", 5.159, 0.773, 7.99], ["Cu", 8.875, 7.509, 8.119], ["Cu", 6.239, 7.591, 8.302], ["Cu", 8.648, 1.585, 8.344], ["Cu", 2.845, 4.65, 8.441], ["Cu", 6.044, 4.807, 8.61], ["Cu", 2.783, 1.387, 8.656], ["S", 1.77, 8.904, 8.827], ["Cu", 4.128, 8.609, 9.05], ["Cu", 9.716, 5.434, 9.125], ["Cu", 6.509, 2.457, 9.133], ["Cu", 9.214, 10.407, 9.147], ["Cu", 4.22, 6.184, 9.617], ["Cu", 0.986, 3.015, 9.619], ["Cu", 7.216, 9.198, 9.773], ["Cu", 0.914, 0.222, 9.829], ["Cu", 4.372, 3.497, 9.892], ["Cu", 7.601, 6.542, 10.011], ["Cu", 4.788, 1.104, 10.232], ["Cu", 7.926, 4.111, 10.344], ["Cu", 2.004, 7.135, 10.383], ["Cu", 8.258, 1.656, 10.706], ["Cu", 2.361, 4.679, 10.839], ["Cu", 5.116, 10.167, 10.905], ["Cu", 5.561, 7.707, 10.933], ["Cu", 2.667, 2.113, 11.073], ["Cu", 5.824, 5.152, 11.197], ["Cu", 8.991, 8.212, 11.341], ["Cu", 6.546, 0.171, 11.549], ["Cu", 6.163, 2.709, 11.563], ["Cu", 9.355, 5.719, 11.635], ["Cu", 3.372, 8.744, 11.829], ["Cu", 9.698, 3.242, 12.02], ["Cu", 3.752, 6.263, 12.095], ["Cu", 0.932, 0.743, 12.138], ["Cu", 6.905, 9.242, 12.386], ["Cu", 4.063, 3.738, 12.418], ["Cu", 7.253, 6.738, 12.538], ["Cu", 4.42, 1.234, 12.597], ["Cu", 7.586, 4.265, 12.857], ["Cu", 10.413, 9.749, 12.9], ["Cu", 1.641, 7.274, 12.95], ["Cu", 7.924, 1.762, 13.092], ["Cu", 1.985, 4.79, 13.325], ["Cu", 4.799, 10.258, 13.443], ["Cu", 5.156, 7.779, 13.458], ["Cu", 2.331, 2.295, 13.563], ["Cu", 5.483, 5.293, 13.729], ["Cu", 8.667, 8.293, 13.911], ["Cu", 6.198, 0.279, 13.996], ["Cu", 5.819, 2.803, 14.023], ["Cu", 8.999, 5.798, 14.178], ["Cu", 3.041, 8.804, 14.394], ["Cu", 9.331, 3.317, 14.49], ["Cu", 0.578, 0.813, 14.541], ["Cu", 3.394, 6.321, 14.621], ["Cu", 6.562, 9.318, 14.897], ["Cu", 3.731, 3.838, 14.947], ["Cu", 4.078, 1.324, 15.036], ["Cu", 6.912, 6.826, 15.069]], "upper_crystal": {"fills_the_heights_above_A": 15.225, "vectors_A": [[9.1162, 0.0, 0.0], [2.1037, 10.5187, 0.0], [0.3506, -2.5011, 0.1192]], "atoms_A": [["Cu", 6.894, 6.836, 15.166]]}}, "notes_on_the_results": {"doubts": ["The guest moved by 2.4 Å from the potential's site, and may now be at another of this series.", "Atoms in the middle between the two boundaries lie up to 0.2 Å from the crystal's sites, so the junction is strained where it meets the perfect crystals, and a longer cell may give other values.", "In r²SCAN, PBEsol and LAK: a crystal's potential in the slab strays from its bulk's by over 0.15 eV somewhere, so the slab may be too short."]}, "run_times": ["relaxations of the guest in the boundary's holes, on the learned potential PET-MAD (251 atoms): 1,486 s on 32 vCPUs (AMD EPYC).", "r²SCAN relaxation of the boundary with its guest, in our DFT code (251 atoms): 893 s on 16 vCPUs (Intel Xeon).", "r²SCAN single points of the grains' perfect crystals, in our DFT code, 2 runs (1 atoms): 8 to 14 s each on one H200.", "r²SCAN relaxation of the clean boundary, in our DFT code (249 atoms): 11 s on one H200.", "relaxations of the guest in the perfect crystal's holes, on the learned potential PET-MAD (145 atoms): 203 s on 32 vCPUs (AMD EPYC).", "r²SCAN relaxation of the guest in the perfect crystal, in our DFT code, 3 runs (144 to 145 atoms): 15 to 19 s each on one H200.", "r²SCAN single point of the perfect supercell, in our DFT code (144 atoms): 45 s on 16 vCPUs (AMD EPYC).", "r²SCAN single point of the guest in the perfect crystal, in our DFT code (144 atoms): 100 s on one H200.", "r²SCAN single point of the perfect supercell, in our DFT code (144 atoms): 127 s on one H200.", "PBEsol relaxation of the bulk, in our DFT code (1 atoms): 6 s on 16 vCPUs (AMD EPYC).", "PBEsol single point of the guest in the perfect crystal, in our DFT code (144 atoms): 51 s on one H200.", "PBEsol single point of the perfect supercell, in our DFT code (144 atoms): 35 s on one H200.", "RPBE relaxation of the bulk, in our DFT code (1 atoms): 6 s on 16 vCPUs (AMD EPYC).", "RPBE single point of the guest in the perfect crystal, in our DFT code (144 atoms): 71 s on one H200.", "RPBE single point of the perfect supercell, in our DFT code (144 atoms): 41 s on one H200.", "r²SCAN single point of the bicrystal with its guests, in our DFT code, in which at least one calculation stopped for want of memory: 3,154 s on 32 vCPUs (Intel Xeon).", "r²SCAN single point of the bicrystal with its guests, in our DFT code (251 atoms): 108 s on one H100.", "PBEsol single point of the bicrystal with its guests, in our DFT code (251 atoms): 1,183 s on 32 vCPUs (Intel Xeon).", "PBEsol single points of the grains' perfect crystals, in our DFT code (1 atoms): 14 s on one H200.", "RPBE single point of the bicrystal with its guests, in our DFT code, in which at least one calculation stopped for want of memory: 1,038 s on 32 vCPUs (Intel Xeon).", "RPBE single point of the bicrystal with its guests, in our DFT code (251 atoms): 52 s on one H100.", "RPBE single points of the grains' perfect crystals, in our DFT code (1 atoms): 12 s on one H200.", "r²SCAN single point of the bicrystal, in our DFT code (249 atoms): 128 s on one H200.", "PBEsol single point of the bicrystal, in our DFT code (249 atoms): 43 s on one H200.", "RPBE single point of the bicrystal, in our DFT code (249 atoms): 45 s on one H200.", "r²SCAN transmission in our DFT code (379 atoms): 266 s on one H100.", "PBEsol transmission in our DFT code (379 atoms): 272 s on one H100.", "LAK transmission in our DFT code (379 atoms): 307 s on one H100.", "r²SCAN transmission in our DFT code (378 atoms): 236 s on one H200.", "PBEsol transmission in our DFT code (378 atoms): 226 s on one H200.", "LAK transmission in our DFT code (378 atoms): 264 s on one H200.", "r²SCAN relaxation of the boundary with its guests taken out again, in our DFT code (249 atoms): 1,235 s on 16 vCPUs (Intel Xeon 6975P-C)."]}